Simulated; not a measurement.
{"formula": "SnF2", "space_group": "C2/c", "property": "effective masses", "method": {"name": "r²SCAN without spin–orbit coupling or phonons, as the bare bands' conductivity masses, averaged over each edge's carriers at 300 K", "program": "The DFT code and BoltzTraP2 26.3.1", "known_error": "In our tests against HSE06 with spin–orbit coupling, r²SCAN's mean masses were 8% off for the electrons of 12 semiconductors and 13% off for the holes of nine, which were mostly too light."}, "notes": ["A carrier's mass is the harmonic mean over directions.", "The distance to the next band is the least at one k-point, among the states within 0.1 eV of the edge.", "Spin–orbit coupling on its heavy atoms can change the masses markedly.", "Coordinates of k are in the reciprocal axes of the conventional cell.", "The remaining notes are on the crystal's structure and ground state.", "The gap of a halide in r²SCAN is typically 25 to 35% too narrow, by our tests."], "values": {"electron_mass_mₑ": 0.93, "electron_masses_by_direction_mₑ": {"at 5° from c": 0.66, "at 5° from the normal to the bc plane": 0.91, "along b": 1.7}, "electron_density_of_states_mass_mₑ": 1.2, "effective_density_of_conduction_states_at_300_K_per_cm3": 3.2e+19, "conduction_bottom_at": "zone-boundary point k = (1, 0, 0)", "distance_to_the_next_conduction_band_eV": 0.35, "hole_mass_mₑ": 1.2, "hole_masses_by_direction_mₑ": {"at 7° from [101]": 0.73, "along b": 1.2, "at 9° from [10−1]": 4.5}, "hole_density_of_states_mass_mₑ": 1.5, "effective_density_of_valence_states_at_300_K_per_cm3": 4.8e+19, "valence_top_at": "zone-boundary point k = (1, 0, 0)", "distance_to_the_next_valence_band_eV": 0.33}, "structure": {"cell": {"a": 13.313, "b": 4.889, "c": 13.771, "beta": 109.55}, "sites": [["Sn", "8f", 0.1178, 0.0292, 0.1859], ["Sn", "8f", 0.1273, 0.489, 0.9415], ["F", "8f", 0.0278, 0.3172, 0.5814], ["F", "8f", 0.1144, 0.2147, 0.8196], ["F", "8f", 0.1784, 0.1588, 0.0424], ["F", "8f", 0.2376, 0.2447, 0.6932]], "relaxed_in": "r²SCAN", "starting_structure": "a measured one from the Crystallography Open Database"}, "ground_state": {"method": "r²SCAN", "program": "dft", "energy_above_hull_meV_per_atom": 0, "magnetic_order": "none"}, "run_times": {"this_property": ["r²SCAN single point with band energies, 6 runs (24 atoms, 25 k-points): from 9 s (bands at 43 k-points) to 36 s (bands at 320 k-points) on 16 vCPUs (AMD EPYC), summing to 2.6 min.", "BoltzTraP2, band interpolation and Boltzmann transport (24 atoms, 6 bands, 593 irreducible k-points): 24 s on 4 vCPUs (Intel Xeon).", "Together these used 43 vCPU-minutes."]}}